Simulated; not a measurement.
{"formula": "Ca2IrCu2", "space_group": "C2/c", "property": "electric field gradients and quadrupole couplings", "method": {"name": "r²SCAN", "program": "dft", "known_error": "These runs use's own PAW data, which differ from the ground state's."}, "notes": ["The gradients are for atoms at rest. Vzz is the tensor's principal value of largest size. A coupling is the size of eQVzz/h, for the isotope's tabulated quadrupole moment Q (Stone, IAEA, INDC(NDS)-0833, 2021).", "Spin–orbit coupling is left out, which can move the gradients at and beside Ir. In our tests it moved some heavy elements' by next to nothing, and Bi's in Bi₂Se₃ by over half."], "caution": "Some of these results are doubtful; see the notes after them.", "values": {"sites": {"Ca": {"Vzz_1e21_V_per_m2": -1.75, "asymmetry": 0.68, "isotope": "43Ca", "quadrupole_coupling_size_MHz": 1.73, "highest_NQR_line_MHz": 0.352}, "Ir": {"Vzz_1e21_V_per_m2": -14.7, "asymmetry": 0.07, "Vzz_axis": "at 19° to its shortest bond (to Cu)", "isotope": "191Ir", "quadrupole_coupling_size_MHz": 290, "highest_NQR_line_MHz": 145}, "Cu": {"Vzz_1e21_V_per_m2": 6.07, "asymmetry": 0.3, "isotope": "63Cu", "quadrupole_coupling_size_MHz": 32.3, "highest_NQR_line_MHz": 16.4}}}, "structure": {"cell": {"a": 8.879, "b": 5.412, "c": 8.205, "beta": 102.08}, "sites": [["Ca", "8f", 0.1524, 0.1257, 0.1572], ["Ir", "4e", 0, 0.6312, 0.25], ["Cu", "8f", 0.1264, 0.3747, 0.5019]], "relaxed_in": "r²SCAN", "starting_structure": "a calculated one from the Alexandria database"}, "ground_state": {"method": "r²SCAN", "program": "dft", "energy_above_hull_meV_per_atom": 66, "magnetic_order": "none"}, "notes_on_the_results": {"notes": ["By Löwdin's projections in the DFT code, Ir's d orbitals hold 8.41 electrons, and dxy + dx²−y² − (dxz + dyz)/2 − dz² is +0.13, with z along the axis of Vzz. These counts move charge from anions to cations, so they compare only between sites with like neighbours, and to about 0.03 electron. A positive imbalance makes Vzz more positive, but uneven p orbitals, which aren't counted, often outweigh it.", "The gradient at Ir is less sure than the known error says.", "At Ca and Cu, a coarser mesh of k-points may change the gradient by up to a quarter, or by 0.04 × 10²¹ V/m² where it is small."]}, "run_times": {"this_property": ["r²SCAN single point with electric field gradients (10 atoms, 2,250 k-points): 53 s on 16 vCPUs (Intel Xeon).", "r²SCAN single point with electric field gradients on a coarser k-mesh as a check (10 atoms, 1,008 k-points): 77 s on 4 vCPUs (Intel Xeon).", "r²SCAN single point (10 atoms, 486 k-points): 15 s on 16 vCPUs (AMD EPYC).", "Together these used 23 vCPU-minutes."]}}